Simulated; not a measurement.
{"formula": "C15H11BrN2O", "space_group": "P-1", "property": "spin–orbit splittings at the band edges", "method": {"name": "r²SCAN with spin–orbit coupling", "program": "dft", "known_error": "In our tests on 11 semiconductors with no atom heavier than tellurium, r²SCAN's split-off energies were typically 5% under the measured ones (in Carrier and Wei, arXiv:cond-mat/0403409), while its gaps are usually too narrow, and its spin splittings have had only one test against measurement (Sakano et al., arXiv:1205.3005)."}, "notes": ["The bands, and so the gap, were made self-consistent with spin–orbit coupling, with no atom moved.", "The crystal has an inversion, which with time reversal keeps every level twofold, so no band's spins are split.", "Coordinates of k are in the reciprocal axes of the conventional cell.", "The remaining notes are on the crystal's structure and ground state.", "In a crystal of molecules, the gap in r²SCAN+rVV10 was typically 35 to 45% narrower than by G₀W₀ in our tests."], "values": {"r²SCAN_gap_without_the_coupling_eV": 3.07, "r²SCAN_gap_with_the_coupling_eV": 3.07, "valence_top_at": "zone-boundary point k = (0, 0.5, −0.5)", "conduction_bottom_at": "zone-boundary point k = (0, 0, 0.5)", "valence_spin_splitting_meV": 0, "valence_spin_splitting_coefficient_α_eV_Å": 0, "conduction_spin_splitting_meV": 0, "conduction_spin_splitting_coefficient_α_eV_Å": 0}, "structure": {"cell": {"a": 7.925, "b": 8.29, "c": 9.816, "alpha": 89.22, "beta": 85.55, "gamma": 77.98}, "sites": [["C", "2i", 0.0348, 0.1984, 0.4766], ["C", "2i", 0.0337, 0.5836, 0.1875], ["C", "2i", 0.0653, 0.2485, 0.6041], ["C", "2i", 0.0607, 0.6344, 0.3231], ["C", "2i", 0.1213, 0.7336, 0.5802], ["C", "2i", 0.1376, 0.0346, 0.1328], ["C", "2i", 0.2183, 0.5649, 0.3796], ["C", "2i", 0.2465, 0.6168, 0.5102], ["C", "2i", 0.2809, 0.9238, 0.0498], ["C", "2i", 0.3163, 0.4044, 0.1902], ["C", "2i", 0.3138, 0.9552, 0.9116], ["C", "2i", 0.3881, 0.7905, 0.1091], ["C", "2i", 0.4458, 0.8524, 0.8342], ["C", "2i", 0.4497, 0.2854, 0.1093], ["C", "2i", 0.4798, 0.311, 0.9688], ["H", "2i", 0.0535, 0.1183, 0.0682], ["H", "2i", 0.1313, 0.1058, 0.4214], ["H", "2i", 0.1448, 0.7738, 0.6805], ["H", "2i", 0.1462, 0.4223, 0.034], ["H", "2i", 0.0599, 0.9631, 0.1957], ["H", "2i", 0.1859, 0.1991, 0.6491], ["H", "2i", 0.1908, 0.109, 0.2028], ["H", "2i", 0.2388, 0.0638, 0.8656], ["H", "2i", 0.3676, 0.5656, 0.5541], ["H", "2i", 0.3687, 0.7666, 0.2174], ["H", "2i", 0.3996, 0.4144, 0.9204], ["O", "2i", 0.0963, 0.3604, 0.8747], ["N", "2i", 0.1659, 0.4649, 0.129], ["N", "2i", 0.3461, 0.4512, 0.31], ["Br", "2i", 0.4886, 0.9186, 0.651]], "relaxed_in": "r²SCAN+rVV10", "starting_structure": "a measured one from the Crystallography Open Database"}, "ground_state": {"method": "r²SCAN+rVV10", "program": "dft", "energy_above_hull_meV_per_atom": 223, "magnetic_order": "none"}, "notes_on_the_results": {"notes": ["Without the coupling, neither edge is a threefold level that lies clear of the other bands, so no split-off energy is given.", "The remaining notes are on the crystal's structure and ground state.", "Its volume ends 7% smaller than in the measured structure from which it began. The calculation leaves out thermal and zero-point expansion."]}, "run_times": {"this_property": ["r²SCAN single point, 2 runs (60 atoms): 11 s (18 k-points) and 23 s (72 k-points) on 16 vCPUs (AMD EPYC).", "r²SCAN single point with band energies, 2 runs (60 atoms, 18 k-points): 15 s (bands at 46 k-points) and 30 s (bands at 96 k-points) on 16 vCPUs (AMD EPYC).", "r²SCAN+SOC single point with band energies (60 atoms, 18 k-points, with a search for the band edges over many further k-points): 31 s on 16 vCPUs (AMD EPYC).", "Together these used 29 vCPU-minutes."]}}